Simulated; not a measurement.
{"formula": "CrPO4", "space_group": "Imma", "property": "magnetic ordering temperature, exchange couplings and magnons", "method": {"name": "r²SCAN+U (U = 1 eV on Cr) fit to collinear orders' energies, with a classical Monte Carlo", "program": "The DFT code and UppASD 6.0.2", "known_error": "On oxides and fluorides with a U it was mostly too low, and came within a quarter of the measured ordering temperature for 7 of 9 in our first test but only 1 of 11 in a second, where it gave 0.1 to 2 times the measured one, and it was far too high for a ferromagnetic iodide."}, "notes": ["The couplings are from the energies of collinear orders, with the relaxed crystal held. 23 runs were made, in cells of up to 72 atoms. The k-meshes have 12 to 24 points.", "The magnons are from linear spin-wave theory without anisotropy.", "The Curie–Weiss temperature is much rougher than an ordering temperature, and can have the wrong sign where couplings compete.", "A coupling's neighbours are the number of such pairs that an atom of its first site has, on average.", "With the same couplings, quantum spins S would have mean-field and Curie–Weiss temperatures (S + 1)/S times as large as these classical ones.", "With a U the couplings and magnons may still be too strong. Classical spins order too low, which can hide that in the temperature.", "An element's sites are numbered as they come in the structure.", "The remaining notes are on the crystal's structure and ground state.", "In our tests on oxides, the gap in r²SCAN with a U missed measured ones by 0.5 eV on average, and was about as often too wide as too narrow.", "r²SCAN+U can choose the wrong magnetic order, or give one to a crystal that really has none."], "structure": {"cell": {"a": 10.451, "b": 12.935, "c": 6.316}, "sites": [["Cr", "4a", 0, 0, 0], ["Cr", "8g", 0.25, 0.1343, 0.25], ["P", "4e", 0, 0.25, 0.0823], ["P", "8g", 0.25, 0.5732, 0.25], ["O", "8h", 0, 0.1506, 0.9563], ["O", "8i", 0.1223, 0.25, 0.2271], ["O", "16j", 0.1389, 0.0096, 0.2151], ["O", "16j", 0.224, 0.1362, 0.5557]], "relaxed_in": "r²SCAN+U (U = 1 eV on Cr)", "starting_structure": "a measured one from the Crystallography Open Database"}, "values": {"neel_temperature_K": 19, "mean_field_temperature_K": 55, "curie_weiss_temperature_K": -13, "model_keeps_the_order": true, "magnon_bandwidth_meV": 11, "fastest_magnon_speed_km_per_s": 1.6, "slowest_magnon_speed_km_per_s": 0.98, "mean_spins_with_what_they_induce_μB": {"Cr1": 3.0, "Cr2": 3.0}, "chief_couplings": [{"pair": "Cr2–Cr2", "distance_Å": 2.99, "neighbours": 1, "spins": "opposed", "J_meV": -12.5}, {"pair": "Cr2–Cr2", "distance_Å": 4.7, "neighbours": 2, "spins": "parallel", "J_meV": -0.6}, {"pair": "Cr2–Cr2", "distance_Å": 5.23, "neighbours": 2, "spins": "parallel", "J_meV": -0.15}, {"pair": "Cr2–Cr2", "distance_Å": 6.02, "neighbours": 2, "spins": "opposed", "J_meV": -0.02}, {"pair": "Cr2–Cr2", "distance_Å": 6.32, "neighbours": 2, "spins": "parallel", "J_meV": 0.15}, {"pair": "Cr1–Cr2", "distance_Å": 3.51, "neighbours": 4, "spins": "parallel", "J_meV": 2.1}, {"pair": "Cr1–Cr2", "distance_Å": 5.63, "neighbours": 4, "spins": "opposed", "J_meV": 0.01}, {"pair": "Cr1–Cr2", "distance_Å": 5.68, "neighbours": 4, "spins": "parallel", "J_meV": -0.02}, {"pair": "Cr1–Cr1", "distance_Å": 6.11, "neighbours": 4, "spins": "parallel", "J_meV": 0.31}, {"pair": "Cr1–Cr1", "distance_Å": 6.32, "neighbours": 2, "spins": "parallel", "J_meV": -0.04}, {"pair": "Cr1–Cr1", "distance_Å": 6.47, "neighbours": 2, "spins": "opposed", "J_meV": -0.33}]}, "measured": ["Measured on CrPO4 (β, CrVO4 type, Cmcm): Néel temperature 22 K."], "ground_state": {"method": "r²SCAN+U", "program": "dft", "energy_above_hull_meV_per_atom": 0, "magnetic_order": "antiferromagnetic"}, "notes_on_the_results": {"notes": ["They are fitted to E = −Σ J e·e over pairs of unit vectors, so a positive J favours parallel spins. There are 16 couplings, out to 7.2 Å, which take in those of longer bonds. Of the couplings, 5 are too small to tell from none, and taken as none. The fit misses the energies by 0.01 meV per spin, where those energies span 14 meV per spin.", "All of one atom's couplings add up to: Cr1 +10.3, Cr2 +15.7 meV. In such a sum each counts as positive where it favours this order. In the model, parallel spins lie 8.6 meV per spin above this order, with the structure held.", "In the model this order is stable against every small turn, so no spiral, canting or other order lies lower."]}, "run_times": {"this_property": ["r²SCAN+U single point, 19 runs (spin-polarised): from 15 s (36 atoms, 24 k-points) to 40 s (72 atoms, 15 k-points) on 16 vCPUs (AMD EPYC), summing to 8.5 min.", "r²SCAN+U single point, 4 runs (36 atoms, 24 k-points, spin-polarised): 29 to 50 s each on 4 vCPUs (AMD EPYC), summing to 2.7 min.", "UppASD, classical Heisenberg Monte Carlo temperature scan with the model's ground state and spin waves (12 spins and 100 couplings per cell, supercells of some thousands of spins): 18 s on 16 vCPUs (AMD EPYC).", "Together these used 2.5 vCPU-hours."]}}